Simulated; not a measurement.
{"formula": "HgCd2O2Cl2", "space_group": "C2/m", "property": "refractive index and optical absorption", "method": {"name": "r²SCAN by independent particles, moved to HSE06's gap, without excitons, local fields, phonons or spin–orbit coupling", "program": "dft", "known_error": "In our tests on 54 crystals with direct gaps over 1.2 eV, it missed the refractive index measured below the gap by 3% on average, while Abbe numbers were about a quarter too high, and absorption near the edge was often only half the measured."}, "notes": ["If p, d or f levels of Hg form a band edge, spin–orbit coupling mixes them, which can brighten a weak or forbidden transition, though not one that parity forbids, and can shrink the spread between polarisations.", "The onsets share the error of HSE06's gap. In our tests on 31 oxides and halides of Zn, Cd, Ga, In, Ge, Sn or Sb, HSE06's gap was nearly always narrower than the measured one, by 0.55 eV on average.", "The remaining notes are on the crystal's structure and ground state.", "The gap of an oxide of Zn, Cd, In or tetravalent Sn in r²SCAN is often half the real one."], "structure": {"cell": {"a": 12.796, "b": 3.659, "c": 6.335, "beta": 111.12}, "sites": [["Hg", "2a", 0, 0, 0], ["Cd", "4i", 0.2417, 0, 0.7693], ["O", "4i", 0.1625, 0, 0.036], ["Cl", "4i", 0.3772, 0, 0.5284]], "relaxed_in": "r²SCAN", "starting_structure": "a calculated one from the Alexandria database"}, "values": {"refractive_index_at_long_wavelengths": 1.98, "electronic_permittivity": 3.94, "refractive_index_at_589_nm": 2.04, "refractive_index_at_589_nm_by_polarisation": {"along b": 1.99, "nearly perpendicular to the ab plane": 2.0, "at 9° from a": 2.13}, "birefringence_at_long_wavelengths": 0.133, "birefringence_at_589_nm": 0.147, "abbe_number": 23, "onset_of_direct_absorption_at_1_per_μm_eV": 3.53, "onset_above_band_gap_eV": 0.71, "onset_of_direct_absorption_at_10_per_μm_eV": 4.45, "direct_absorption_at_589_nm_per_μm": 0, "efficiency_of_an_ideal_solar_cell_0.5_μm_thick_by_direct_absorption_percent": 1.4}, "ground_state": {"method": "r²SCAN", "program": "dft", "energy_above_hull_meV_per_atom": 0, "magnetic_order": "none"}, "notes_on_the_results": {"notes": ["Every transition is moved up by 0.98 eV, which makes the least direct gap 2.97 eV, as in HSE06. The band gap in HSE06 is 2.82 eV, and without phonons nothing is absorbed between the two.", "The transition across r²SCAN's least direct gap, at Γ, is forbidden or nearly so: its Kane energy 2|p|²/m is under 0.01 eV. The first transition at that point whose mean Kane energy is 1 eV or more lies 1.03 eV higher.", "Direct absorption that is under 1 per μm, but can still matter in a thick piece, begins at the least direct gap of 2.97 eV.", "Some polarisation reaches 1 per μm at 3.40 eV, and at 3.89 eV all of them do, a spread of 0.49 eV. The first polarisation lies along b and the last at 40° from a, 90° apart.", "Up to 10 eV, the mean ε₂, smoothed by 0.1 eV, has peaks of 3.2 at 6.0 eV and 5.0 at 8.2 eV.", "Sunlight (AM1.5G) offers 3.0 mA/cm² above the band gap of 2.82 eV, of which a film 500 nm thick on a mirror, with no reflection at its front, absorbs 0.6 by direct transitions. With only the radiative loss of a perfect absorber with that gap, a film's efficiency would be 1.4%."]}, "run_times": {"this_property": ["HSE06 single point with band energies (7 atoms, 80 k-points, bands at 4 k-points): 16 s on 16 vCPUs (AMD EPYC).", "r²SCAN single point with independent-particle optics (7 atoms, 135 k-points, 71 bands, k·p interpolation between the k-points): 46 s on 4 vCPUs (Intel Xeon).", "r²SCAN single point with independent-particle optics (7 atoms, 135 k-points, 1 k-point for the optics, 12 empty bands): 14 s on 4 vCPUs (Intel Xeon).", "Together these used 8.3 vCPU-minutes."]}}